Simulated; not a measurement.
{"formula": "Y3AuO6", "space_group": "P-1", "property": "spin–orbit splittings at the band edges", "method": {"name": "r²SCAN with spin–orbit coupling", "program": "dft", "known_error": "In our tests on 11 semiconductors with no atom heavier than tellurium, r²SCAN's split-off energies were typically 5% under the measured ones (in Carrier and Wei, arXiv:cond-mat/0403409), while its gaps are usually too narrow, and its spin splittings have had only one test against measurement (Sakano et al., arXiv:1205.3005)."}, "notes": ["The bands, and so the gap, were made self-consistent with spin–orbit coupling, with no atom moved.", "The crystal has an inversion, which with time reversal keeps every level twofold, so no band's spins are split.", "Coordinates of k are in the reciprocal axes of the conventional cell.", "The remaining notes are on the crystal's structure and ground state.", "In our tests on compounds of Rh, Ir, Pd, Pt or Au with oxygen or a halogen, the gap in r²SCAN was typically 30 to 50% narrower than HSE06's, which may itself be too wide."], "values": {"r²SCAN_gap_without_the_coupling_eV": 2.33, "r²SCAN_gap_with_the_coupling_eV": 2.32, "valence_top_at": "zone-boundary point k = (−0.5, 0.5, 0.5)", "conduction_bottom_at": "zone-boundary point k = (0, 0.5, 0)", "valence_spin_splitting_meV": 0, "valence_spin_splitting_coefficient_α_eV_Å": 0, "conduction_spin_splitting_meV": 0, "conduction_spin_splitting_coefficient_α_eV_Å": 0}, "structure": {"cell": {"a": 3.579, "b": 5.53, "c": 7.017, "alpha": 90.02, "beta": 102.73, "gamma": 91.22}, "sites": [["Y", "1a", 0, 0, 0], ["Y", "2i", 0.3888, 0.4694, 0.7357], ["Au", "1b", 0, 0, 0.5], ["O", "2i", 0.1274, 0.7985, 0.2879], ["O", "2i", 0.1641, 0.3135, 0.3931], ["O", "2i", 0.478, 0.7439, 0.9716]], "relaxed_in": "r²SCAN", "starting_structure": "a guess, made by putting other elements into another crystal's structure, and relaxing or resizing it with learned potentials"}, "ground_state": {"method": "r²SCAN", "program": "dft", "energy_above_hull_meV_per_atom": 0, "magnetic_order": "none"}, "notes_on_the_results": {"notes": ["Without the coupling, neither edge is a threefold level that lies clear of the other bands, so no split-off energy is given."]}, "run_times": {"this_property": ["r²SCAN+SOC single point with band energies (10 atoms, 72 k-points, with a search for the band edges over many further k-points): 11 s on 16 vCPUs (AMD EPYC)."]}}